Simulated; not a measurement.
{"formula": "La3InS6", "space_group": "Cmc2_1", "property": "Raman spectrum", "method": {"name": "harmonic modes at Γ, from force constants by displacements in r²SCAN+rVV10, and Born charges and Raman tensors by perturbation theory in r²SCAN, with Placzek's formula for a powder's areas at 532 nm and 300 K, off resonance", "program": "The DFT code, with our own scripts for the modes, their symmetries and their areas", "known_error": "In our tests on 40 insulators, half of 110 measured Raman lines were met within 1.4%, and nine in ten within 7%; the line of largest area was the one that is measured strongest in 8 of 10 crystals (whose spectra we took from memory), and no efficiency was set against a measured one."}, "notes": ["Strongest means of largest area. Widths aren't calculated, and a narrow line may stand taller.", "Only a few kinds of bond are examined in naming a mode's motion, so it may also stretch others.", "Stability away from Γ wasn't calculated.", "The remaining notes are on the crystal's structure and ground state.", "The gap in r²SCAN+rVV10 is typically 20 to 30% too narrow, by our tests."], "caution": "Some of these results are doubtful; see the notes after them.", "values": {"lines_allowed_by_symmetry": 57, "strongest_line_cm-1": 313, "strongest_line_percent_of_area": 11, "strongest_line_efficiency_1e-9_per_cm_per_sr": 280, "total_efficiency_1e-9_per_cm_per_sr": 2500, "lines": [{"frequency_cm-1": 56, "symmetry": "A2", "area_percent_of_strongest": 7, "kinetic_energy_and_motion": "In 55%, La 28%, S 17%"}, {"frequency_cm-1": 67, "symmetry": "B1", "area_percent_of_strongest": 16, "kinetic_energy_and_motion": "La 80%"}, {"frequency_cm-1": 70, "symmetry": "A1", "area_percent_of_strongest": 36, "kinetic_energy_and_motion": "In 62%, La 20%, S 17%; shifts InS₄ groups"}, {"frequency_cm-1": 72, "symmetry": "B1", "area_percent_of_strongest": "<1", "kinetic_energy_and_motion": "La 54%, In 33%"}, {"frequency_cm-1": 73, "symmetry": "A1", "area_percent_of_strongest": 8, "kinetic_energy_and_motion": "La 76%, S 18%"}, {"frequency_cm-1": 76, "symmetry": "B2", "area_percent_of_strongest": "<1", "kinetic_energy_and_motion": "La 63%, In 19%, S 18%"}, {"frequency_cm-1": 76, "symmetry": "A2", "area_percent_of_strongest": 3, "kinetic_energy_and_motion": "La 72%, S 17%"}, {"frequency_cm-1": 81, "symmetry": "A2", "area_percent_of_strongest": 6, "kinetic_energy_and_motion": "La 84%"}, {"frequency_cm-1": 86, "symmetry": "A1", "area_percent_of_strongest": 18, "kinetic_energy_and_motion": "La 86%"}, {"frequency_cm-1": 87, "symmetry": "B2", "area_percent_of_strongest": 6, "kinetic_energy_and_motion": "In 45%, La 38%, S 17%"}, {"frequency_cm-1": 90, "symmetry": "B2", "area_percent_of_strongest": "<1", "kinetic_energy_and_motion": "La 49%, In 40%"}, {"frequency_cm-1": 93, "symmetry": "B1", "area_percent_of_strongest": 3, "kinetic_energy_and_motion": "La 61%, In 23%, S 16%"}, {"frequency_cm-1": 100, "symmetry": "A2", "area_percent_of_strongest": "<1", "kinetic_energy_and_motion": "La 88%"}, {"frequency_cm-1": 102, "symmetry": "A1", "area_percent_of_strongest": 1, "kinetic_energy_and_motion": "In 48%, S 26%, La 26%; shifts InS₄ groups"}, {"frequency_cm-1": 102, "symmetry": "B2", "area_percent_of_strongest": "<1", "kinetic_energy_and_motion": "La 66%, In 24%"}, {"frequency_cm-1": 112, "symmetry": "A2", "area_percent_of_strongest": "<1", "kinetic_energy_and_motion": "La 83%"}, {"frequency_cm-1": 121, "symmetry": "B2", "area_percent_of_strongest": 7, "kinetic_energy_and_motion": "La 87%"}, {"frequency_cm-1": 132, "symmetry": "A1", "area_percent_of_strongest": 12, "kinetic_energy_and_motion": "La 81%"}, {"frequency_cm-1": 147, "symmetry": "B1", "area_percent_of_strongest": 2, "kinetic_energy_and_motion": "La 81%, S 18%"}, {"frequency_cm-1": 148, "symmetry": "A1", "area_percent_of_strongest": 13, "kinetic_energy_and_motion": "La 62%, S 34%"}, {"frequency_cm-1": 161, "symmetry": "A1", "area_percent_of_strongest": 31, "kinetic_energy_and_motion": "S 87%; stretches La–S"}, {"frequency_cm-1": 162, "symmetry": "A2", "area_percent_of_strongest": 22, "kinetic_energy_and_motion": "S 96%; turns InS₄ groups"}, {"frequency_cm-1": 165, "symmetry": "B1", "area_percent_of_strongest": 33, "kinetic_energy_and_motion": "S 94%; stretches La–S"}, {"frequency_cm-1": 166, "symmetry": "B2", "area_percent_of_strongest": 2, "kinetic_energy_and_motion": "La 86%"}, {"frequency_cm-1": 178, "symmetry": "A2", "area_percent_of_strongest": 1, "kinetic_energy_and_motion": "S 90%; turns InS₄ groups"}, {"frequency_cm-1": 181, "symmetry": "A1", "area_percent_of_strongest": 6, "kinetic_energy_and_motion": "S 66%, La 32%; stretches La–S"}, {"frequency_cm-1": 181, "symmetry": "B1", "area_percent_of_strongest": 12, "kinetic_energy_and_motion": "S 89%; stretches La–S"}, {"frequency_cm-1": 188, "symmetry": "B2", "area_percent_of_strongest": 21, "kinetic_energy_and_motion": "S 79%, La 20%; stretches La–S"}, {"frequency_cm-1": 192, "symmetry": "B1", "area_percent_of_strongest": 7, "kinetic_energy_and_motion": "S 91%; stretches La–S"}, {"frequency_cm-1": 196, "symmetry": "B1", "area_percent_of_strongest": 20, "kinetic_energy_and_motion": "S 91%; stretches La–S"}, {"frequency_cm-1": 198, "symmetry": "A2", "area_percent_of_strongest": "<1", "kinetic_energy_and_motion": "S 84%, La 15%; stretches La–S"}, {"frequency_cm-1": 201, "symmetry": "B1", "area_percent_of_strongest": 48, "kinetic_energy_and_motion": "S 81%, La 19%; stretches La–S"}, {"frequency_cm-1": 202, "symmetry": "A1", "area_percent_of_strongest": 26, "kinetic_energy_and_motion": "S 82%; stretches La–S"}, {"frequency_cm-1": 203, "symmetry": "B2", "area_percent_of_strongest": 43, "kinetic_energy_and_motion": "S 87%; bends InS₄ groups"}, {"frequency_cm-1": 207, "symmetry": "B2", "area_percent_of_strongest": 7, "kinetic_energy_and_motion": "S 93%; turns InS₄ groups"}, {"frequency_cm-1": 207, "symmetry": "A1", "area_percent_of_strongest": 28, "kinetic_energy_and_motion": "S 83%, La 16%; stretches La–S"}, {"frequency_cm-1": 210, "symmetry": "A2", "area_percent_of_strongest": 7, "kinetic_energy_and_motion": "S 99%; stretches La–S"}, {"frequency_cm-1": 212, "symmetry": "A2", "area_percent_of_strongest": 1, "kinetic_energy_and_motion": "S 92%; stretches La–S"}, {"frequency_cm-1": 212, "symmetry": "A1", "area_percent_of_strongest": 23, "kinetic_energy_and_motion": "S 90%; stretches La–S"}, {"frequency_cm-1": 221, "symmetry": "A2", "area_percent_of_strongest": 18, "kinetic_energy_and_motion": "S 91%; bends InS₄ groups"}, {"frequency_cm-1": 223, "symmetry": "B2", "area_percent_of_strongest": 6, "kinetic_energy_and_motion": "S 88%; stretches La–S"}, {"frequency_cm-1": 227, "symmetry": "A1", "area_percent_of_strongest": 41, "kinetic_energy_and_motion": "S 88%; stretches La–S"}, {"frequency_cm-1": 231, "symmetry": "B1", "area_percent_of_strongest": 41, "kinetic_energy_and_motion": "S 89%; stretches La–S"}, {"frequency_cm-1": 234, "symmetry": "B2", "area_percent_of_strongest": 38, "kinetic_energy_and_motion": "S 93%; stretches La–S"}, {"frequency_cm-1": 259, "symmetry": "B2", "area_percent_of_strongest": 10, "kinetic_energy_and_motion": "S 93%; stretches La–S"}, {"frequency_cm-1": 261, "symmetry": "B1", "area_percent_of_strongest": 3, "kinetic_energy_and_motion": "S 88%; stretches La–S"}, {"frequency_cm-1": 285, "symmetry": "A1", "area_percent_of_strongest": 8, "kinetic_energy_and_motion": "S 86%; stretches In–S antisymmetrically"}, {"frequency_cm-1": 286, "symmetry": "B2", "area_percent_of_strongest": 5, "kinetic_energy_and_motion": "S 88%; stretches In–S antisymmetrically"}, {"frequency_cm-1": 291, "symmetry": "A2", "area_percent_of_strongest": 56, "kinetic_energy_and_motion": "S 94%; stretches La–S"}, {"frequency_cm-1": 297, "symmetry": "A1", "area_percent_of_strongest": 12, "kinetic_energy_and_motion": "S 92%; stretches La–S"}, {"frequency_cm-1": 302, "symmetry": "B2", "area_percent_of_strongest": 11, "kinetic_energy_and_motion": "S 92%; stretches La–S"}, {"frequency_cm-1": 306, "symmetry": "B1", "area_percent_of_strongest": 21, "kinetic_energy_and_motion": "S 90%; stretches In–S antisymmetrically"}, {"frequency_cm-1": 306, "symmetry": "A2", "area_percent_of_strongest": "<1", "kinetic_energy_and_motion": "S 87%; stretches In–S antisymmetrically"}, {"frequency_cm-1": 313, "symmetry": "A1", "area_percent_of_strongest": 100, "kinetic_energy_and_motion": "S 96%; stretches In–S"}, {"frequency_cm-1": 313, "symmetry": "B2", "area_percent_of_strongest": 32, "kinetic_energy_and_motion": "S 99%; stretches In–S"}, {"frequency_cm-1": 327, "symmetry": "A1", "area_percent_of_strongest": 38, "kinetic_energy_and_motion": "S 84%, In 16%; stretches In–S antisymmetrically"}, {"frequency_cm-1": 336, "symmetry": "B2", "area_percent_of_strongest": 1, "kinetic_energy_and_motion": "S 87%; stretches In–S antisymmetrically"}], "optical_modes_by_where_symmetry_allows_them": {"Raman": "13A2", "Raman and infrared": "16A1 + 12B1 + 16B2"}, "mean_electronic_permittivity": 5.83}, "structure": {"cell": {"a": 11.186, "b": 13.965, "c": 6.84}, "sites": [["La", "4a", 0, 0.101, 0], ["La", "8b", 0.1869, 0.3995, 0.0746], ["In", "4a", 0, 0.303, 0.6111], ["S", "4a", 0, 0.2808, 0.2578], ["S", "4a", 0, 0.4656, 0.7657], ["S", "8b", 0.161, 0.0244, 0.287], ["S", "8b", 0.1686, 0.234, 0.7979]], "relaxed_in": "r²SCAN+rVV10", "starting_structure": "a calculated one from the Open Quantum Materials Database"}, "ground_state": {"method": "r²SCAN+rVV10", "program": "dft", "energy_above_hull_meV_per_atom": 23, "magnetic_order": "none"}, "notes_on_the_results": {"notes": ["A spectrum might not resolve the strongest and the line at 313.4 cm⁻¹. As one line, they would have an efficiency of 364 × 10⁻⁹ per cm and steradian, but only vibrations that symmetry makes equal count as one line here.", "In the vibration at 313 cm⁻¹, with the largest move of an atom taken as 0.1 Å, the first-order changes of length include +0.01 to +0.11 Å for In–S (2.44 to 2.50 Å long, and changing most at 2.44) and −0.07 to +0.02 Å for La–S (2.81 to 3.11 Å long, and changing most at 3.07).", "For the three strongest lines, the sites with at least 15% of the kinetic energy are: S1 (53%) and S4 (38%) in the A1 line at 313 cm⁻¹; S3 (68%) and S4 (25%) in the A2 line at 291 cm⁻¹; S3 (62%) and La2 (19%) in the B1 line at 201 cm⁻¹. An element's sites are numbered in the structure's order.", "With a least direct gap of only 2.70 eV in r²SCAN+rVV10, the Raman strengths are rough, and in our test a gap of 1.2 eV gave ZnO the wrong strongest line. They grow fast as a gap narrows, so any error in the gap shows in them, and a laser of 2.33 eV that is near the real gap, or above it, gives other strengths, by resonance.", "Polar modes are given at their transverse frequencies, with only the Raman area that is scattered within about 15 cm⁻¹ of those. Their longitudinal and oblique waves scatter at other frequencies, up to 349 cm⁻¹, and are left out of the lines, the total and the shares.", "The remaining notes are on the crystal's structure and ground state.", "The crystal lies 23 meV per atom above another structure of this formula, a measured one (COD 2107394) in space group P2_12_12."]}, "run_times": {"this_property": ["r²SCAN+rVV10 finite-difference Γ-point phonons with their ground state (20 atoms, 32 k-points): 12 min on 16 vCPUs (Intel Xeon).", "r²SCAN DFPT permittivity and Born charges with their ground state (20 atoms, 32 k-points, further k-points of its own for the field's response): 40 s on 16 vCPUs (Intel Xeon).", "r²SCAN DFPT Raman tensors and χ⁽²⁾ with their ground state (20 atoms, 36 k-points, further k-points of its own for the field's response): 3.4 min on 16 vCPUs (AMD EPYC).", "Together these used 4.4 vCPU-hours."]}}